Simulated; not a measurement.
{"material": "amorphous Hf₀.₈Zr₀.₂O₂ on GaN", "family": "amorphous insulators on GaN and silicon carbide", "design": {"channel": "GaN", "host": "Hf", "guest": "Zr", "share": 0.2, "nitrogen": 0}, "what": "one periodic stack of amorphous Hf₀.₈Zr₀.₂O₂ and GaN(0001), with two interfaces", "formula": "Ga120Hf28Zr7H18N120O79", "method": "Quenched from the melt with the learned potential PET-MAD, and partly relaxed in r²SCAN with the channel's inner planes held. The barriers use this stack's line-up, HSE06 edges for the channel, and dielectric-dependent PBE0 edges for the vibrating glass. The channel is two mirrored halves, whose backs are capped with hydrogen and face each other across a gap.", "check_against_measurements": {"summary": "Barriers for holes were compared with 18 photoemission values from three groups, mostly of simple oxides on GaN. A change of insulator within one group's values was 0.63 eV off, against 1.03 eV for predicting no change, but among the metal oxides alone it was hardly better than predicting no change. Barriers for electrons failed the same check (1.6 eV off, no better than no change), and oxynitrides, the interface's own dipole and the other properties are unchecked.", "properties": {"barrier for holes": {"bar": "missed, with an error in a change of 0.63 eV, where 0.5 was allowed and predicting no change gives 1.03", "least_change_taken_as_resolved": "0.65 eV"}}, "failed": {"barrier for electrons": "an error in a change of 1.63 eV, against a bar of 0.50 and 1.60 for predicting no change"}}, "caveats": ["The hybrid's gaps of these glasses can miss those of real films by about 2 eV either way. Silica's is 9.9 eV against a measured 8.9 (Afanas'ev and Stesmans, 2000), and MgO's barriers on GaN are 2.3 eV for holes and 0.1 for electrons, against a measured 1.2 and 2.8 (Supardan and colleagues, 2019)."], "caution": "Some of these results are doubtful; see the notes after them.", "against_photoemission": "This very pair wasn't compared. In the check's HfO₂ on GaN, the barrier for holes is 0.31 eV above the median of 2 series of measurements (whose values span 1.3 eV). This design may miss by another amount.", "quench_ps": 13.8, "barriers_ev": {"electrons": 1.619, "holes": 1.292}, "r2scan_gap_at_one_k_point_ev": 2.193, "largest_force_left_ev_angstrom": 0.23, "structure_from_learned_potential": {"lattice_angstrom": [[9.567, 5.524, 0.0], [-9.567, 5.524, 0.0], [0.0, 0.0, 44.48]], "sites_fractional": [["Ga", 0.9957, 0.4999, 0.6311], ["Ga", 0.166, 0.8357, 0.6322], ["Ga", 1.0, 0.997, 0.6301], ["Ga", 0.1669, 0.3329, 0.6294], ["Ga", 0.3348, 0.6673, 0.632], ["Ga", 0.3331, 0.1643, 0.6337], ["Ga", 0.4967, 0.4983, 0.6314], ["Ga", 0.6652, 0.8314, 0.6274], ["Ga", 0.4996, 0.9978, 0.6309], ["Ga", 0.6644, 0.328, 0.6307], ["Ga", 0.83, 0.6621, 0.6322], ["Ga", 0.8348, 0.167, 0.6299], ["N", 0.1658, 0.6671, 0.6184], ["N", 0.3334, 0.0016, 0.6168], ["N", 0.1683, 0.165, 0.6173], ["N", 0.3319, 0.4998, 0.616], ["N", 0.4984, 0.8329, 0.6155], ["N", 0.4971, 0.3306, 0.6178], ["N", 0.6641, 0.6621, 0.6163], ["N", 0.8348, 0.0, 0.6158], ["N", 0.6677, 0.1645, 0.6161], ["N", 0.8295, 0.496, 0.6161], ["N", 0.9958, 0.8288, 0.6166], ["N", 0.001, 0.3351, 0.6163], ["Ga", 0.1668, 0.667, 0.5735], ["Ga", 0.3332, 0.0006, 0.573], ["Ga", 0.1676, 0.1663, 0.5728], ["Ga", 0.3336, 0.5006, 0.5725], ["Ga", 0.4992, 0.8334, 0.5721], ["Ga", 0.4992, 0.3326, 0.5732], ["Ga", 0.6666, 0.6652, 0.5725], ["Ga", 0.834, 0.0004, 0.572], ["Ga", 0.6667, 0.1663, 0.5724], ["Ga", 0.8328, 0.4996, 0.5726], ["Ga", 0.9992, 0.8321, 0.5728], ["Ga", 0.0002, 0.334, 0.5724], ["N", 0.0, 0.5, 0.558], ["N", 0.1667, 0.8333, 0.558], ["N", 0.0, 0.0, 0.558], ["N", 0.1667, 0.3333, 0.558], ["N", 0.3333, 0.6667, 0.558], ["N", 0.3333, 0.1667, 0.558], ["N", 0.5, 0.5, 0.558], ["N", 0.6667, 0.8333, 0.558], ["N", 0.5, 0.0, 0.558], ["N", 0.6667, 0.3333, 0.558], ["N", 0.8333, 0.6667, 0.558], ["N", 0.8333, 0.1667, 0.558], ["Ga", 0.0, 0.5, 0.514], ["Ga", 0.1667, 0.8333, 0.514], ["Ga", 0.0, 0.0, 0.514], ["Ga", 0.1667, 0.3333, 0.514], ["Ga", 0.3333, 0.6667, 0.514], ["Ga", 0.3333, 0.1667, 0.514], ["Ga", 0.5, 0.5, 0.514], ["Ga", 0.6667, 0.8333, 0.514], ["Ga", 0.5, 0.0, 0.514], ["Ga", 0.6667, 0.3333, 0.514], ["Ga", 0.8333, 0.6667, 0.514], ["Ga", 0.8333, 0.1667, 0.514], ["N", 0.1667, 0.6667, 0.4996], ["N", 0.3333, 1.0, 0.4996], ["N", 0.1667, 0.1667, 0.4996], ["N", 0.3333, 0.5, 0.4996], ["N", 0.5, 0.8333, 0.4996], ["N", 0.5, 0.3333, 0.4996], ["N", 0.6667, 0.6667, 0.4996], ["N", 0.8333, 1.0, 0.4996], ["N", 0.6667, 0.1667, 0.4996], ["N", 0.8333, 0.5, 0.4996], ["N", 0.0, 0.8333, 0.4996], ["N", 1.0, 0.3333, 0.4996], ["Ga", 0.1667, 0.6667, 0.4556], ["Ga", 0.3333, 1.0, 0.4556], ["Ga", 0.1667, 0.1667, 0.4556], ["Ga", 0.3333, 0.5, 0.4556], ["Ga", 0.5, 0.8333, 0.4556], ["Ga", 0.5, 0.3333, 0.4556], ["Ga", 0.6667, 0.6667, 0.4556], ["Ga", 0.8333, 1.0, 0.4556], ["Ga", 0.6667, 0.1667, 0.4556], ["Ga", 0.8333, 0.5, 0.4556], ["Ga", 0.0, 0.8333, 0.4556], ["Ga", 1.0, 0.3333, 0.4556], ["N", 0.0, 0.5, 0.4412], ["N", 0.1667, 0.8333, 0.4412], ["N", 0.0, 0.0, 0.4412], ["N", 0.1667, 0.3333, 0.4412], ["N", 0.3333, 0.6667, 0.4412], ["N", 0.3333, 0.1667, 0.4412], ["N", 0.5, 0.5, 0.4412], ["N", 0.6667, 0.8333, 0.4412], ["N", 0.5, 0.0, 0.4412], ["N", 0.6667, 0.3333, 0.4412], ["N", 0.8333, 0.6667, 0.4412], ["N", 0.8333, 0.1667, 0.4412], ["Ga", 0.0, 0.5, 0.3972], ["Ga", 0.1667, 0.8333, 0.3972], ["Ga", 0.0, 0.0, 0.3972], ["Ga", 0.1667, 0.3333, 0.3972], ["Ga", 0.3333, 0.6667, 0.3972], ["Ga", 0.3333, 0.1667, 0.3972], ["Ga", 0.5, 0.5, 0.3972], ["Ga", 0.6667, 0.8333, 0.3972], ["Ga", 0.5, 0.0, 0.3972], ["Ga", 0.6667, 0.3333, 0.3972], ["Ga", 0.8333, 0.6667, 0.3972], ["Ga", 0.8333, 0.1667, 0.3972], ["N", 0.1667, 0.6667, 0.3828], ["N", 0.3333, 1.0, 0.3828], ["N", 0.1667, 0.1667, 0.3828], ["N", 0.3333, 0.5, 0.3828], ["N", 0.5, 0.8333, 0.3828], ["N", 0.5, 0.3333, 0.3828], ["N", 0.6667, 0.6667, 0.3828], ["N", 0.8333, 1.0, 0.3828], ["N", 0.6667, 0.1667, 0.3828], ["N", 0.8333, 0.5, 0.3828], ["N", 0.0, 0.8333, 0.3828], ["N", 1.0, 0.3333, 0.3828], ["H", 0.3333, 1.0, 0.3599], ["H", 0.1667, 0.1667, 0.3599], ["H", 0.3333, 0.5, 0.3599], ["H", 0.5, 0.8333, 0.3599], ["H", 0.6667, 0.6667, 0.3599], ["H", 0.6667, 0.1667, 0.3599], ["H", 0.8333, 0.5, 0.3599], ["H", 0.0, 0.8333, 0.3599], ["H", 1.0, 0.3333, 0.3599], ["Ga", 0.0002, 0.4961, 0.9988], ["Ga", 0.1665, 0.8344, 0.9998], ["Ga", 0.0, 0.0014, 0.0031], ["Ga", 0.169, 0.3338, 0.9994], ["Ga", 0.3348, 0.667, 0.999], ["Ga", 0.3304, 0.1636, 0.0015], ["Ga", 0.5011, 0.5037, 0.0014], ["Ga", 0.6695, 0.8356, 0.9993], ["Ga", 0.4972, 0.9967, 0.002], ["Ga", 0.6643, 0.3334, 0.0008], ["Ga", 0.8306, 0.6595, 0.9986], ["Ga", 0.8292, 0.1656, 0.0021], ["N", 0.1669, 0.667, 0.013], ["N", 0.3314, 0.9987, 0.0154], ["N", 0.1668, 0.1685, 0.0156], ["N", 0.3327, 0.5016, 0.0147], ["N", 0.5014, 0.8315, 0.0144], ["N", 0.4975, 0.3339, 0.0144], ["N", 0.6692, 0.669, 0.0142], ["N", 0.8318, 0.9995, 0.0153], ["N", 0.6627, 0.1661, 0.0154], ["N", 0.8348, 0.4957, 0.0146], ["N", 0.9971, 0.8297, 0.0136], ["N", 0.0004, 0.3298, 0.0142], ["Ga", 0.1669, 0.6666, 0.0576], ["Ga", 0.3329, 0.9997, 0.0589], ["Ga", 0.1671, 0.1678, 0.059], ["Ga", 0.3331, 0.5004, 0.0584], ["Ga", 0.5003, 0.8325, 0.0583], ["Ga", 0.4999, 0.3335, 0.0585], ["Ga", 0.6677, 0.6675, 0.0581], ["Ga", 0.8325, 0.9995, 0.0589], ["Ga", 0.6661, 0.1669, 0.0589], ["Ga", 0.834, 0.4995, 0.0582], ["Ga", 0.9994, 0.8319, 0.058], ["Ga", 0.0006, 0.3333, 0.0582], ["N", 0.0, 0.5, 0.0728], ["N", 0.1667, 0.8333, 0.0728], ["N", 0.0, 0.0, 0.0728], ["N", 0.1667, 0.3333, 0.0728], ["N", 0.3333, 0.6667, 0.0728], ["N", 0.3333, 0.1667, 0.0728], ["N", 0.5, 0.5, 0.0728], ["N", 0.6667, 0.8333, 0.0728], ["N", 0.5, 0.0, 0.0728], ["N", 0.6667, 0.3333, 0.0728], ["N", 0.8333, 0.6667, 0.0728], ["N", 0.8333, 0.1667, 0.0728], ["Ga", 0.0, 0.5, 0.1168], ["Ga", 0.1667, 0.8333, 0.1168], ["Ga", 0.0, 0.0, 0.1168], ["Ga", 0.1667, 0.3333, 0.1168], ["Ga", 0.3333, 0.6667, 0.1168], ["Ga", 0.3333, 0.1667, 0.1168], ["Ga", 0.5, 0.5, 0.1168], ["Ga", 0.6667, 0.8333, 0.1168], ["Ga", 0.5, 0.0, 0.1168], ["Ga", 0.6667, 0.3333, 0.1168], ["Ga", 0.8333, 0.6667, 0.1168], ["Ga", 0.8333, 0.1667, 0.1168], ["N", 0.1667, 0.6667, 0.1312], ["N", 0.3333, 1.0, 0.1312], ["N", 0.1667, 0.1667, 0.1312], ["N", 0.3333, 0.5, 0.1312], ["N", 0.5, 0.8333, 0.1312], ["N", 0.5, 0.3333, 0.1312], ["N", 0.6667, 0.6667, 0.1312], ["N", 0.8333, 1.0, 0.1312], ["N", 0.6667, 0.1667, 0.1312], ["N", 0.8333, 0.5, 0.1312], ["N", 0.0, 0.8333, 0.1312], ["N", 1.0, 0.3333, 0.1312], ["Ga", 0.1667, 0.6667, 0.1752], ["Ga", 0.3333, 1.0, 0.1752], ["Ga", 0.1667, 0.1667, 0.1752], ["Ga", 0.3333, 0.5, 0.1752], ["Ga", 0.5, 0.8333, 0.1752], ["Ga", 0.5, 0.3333, 0.1752], ["Ga", 0.6667, 0.6667, 0.1752], ["Ga", 0.8333, 1.0, 0.1752], ["Ga", 0.6667, 0.1667, 0.1752], ["Ga", 0.8333, 0.5, 0.1752], ["Ga", 0.0, 0.8333, 0.1752], ["Ga", 1.0, 0.3333, 0.1752], ["N", 0.0, 0.5, 0.1896], ["N", 0.1667, 0.8333, 0.1896], ["N", 0.0, 0.0, 0.1896], ["N", 0.1667, 0.3333, 0.1896], ["N", 0.3333, 0.6667, 0.1896], ["N", 0.3333, 0.1667, 0.1896], ["N", 0.5, 0.5, 0.1896], ["N", 0.6667, 0.8333, 0.1896], ["N", 0.5, 0.0, 0.1896], ["N", 0.6667, 0.3333, 0.1896], ["N", 0.8333, 0.6667, 0.1896], ["N", 0.8333, 0.1667, 0.1896], ["Ga", 0.0, 0.5, 0.2336], ["Ga", 0.1667, 0.8333, 0.2336], ["Ga", 0.0, 0.0, 0.2336], ["Ga", 0.1667, 0.3333, 0.2336], ["Ga", 0.3333, 0.6667, 0.2336], ["Ga", 0.3333, 0.1667, 0.2336], ["Ga", 0.5, 0.5, 0.2336], ["Ga", 0.6667, 0.8333, 0.2336], ["Ga", 0.5, 0.0, 0.2336], ["Ga", 0.6667, 0.3333, 0.2336], ["Ga", 0.8333, 0.6667, 0.2336], ["Ga", 0.8333, 0.1667, 0.2336], ["N", 0.1667, 0.6667, 0.248], ["N", 0.3333, 1.0, 0.248], ["N", 0.1667, 0.1667, 0.248], ["N", 0.3333, 0.5, 0.248], ["N", 0.5, 0.8333, 0.248], ["N", 0.5, 0.3333, 0.248], ["N", 0.6667, 0.6667, 0.248], ["N", 0.8333, 1.0, 0.248], ["N", 0.6667, 0.1667, 0.248], ["N", 0.8333, 0.5, 0.248], ["N", 0.0, 0.8333, 0.248], ["N", 1.0, 0.3333, 0.248], ["H", 0.3333, 1.0, 0.2709], ["H", 0.1667, 0.1667, 0.2709], ["H", 0.3333, 0.5, 0.2709], ["H", 0.5, 0.8333, 0.2709], ["H", 0.6667, 0.6667, 0.2709], ["H", 0.6667, 0.1667, 0.2709], ["H", 0.8333, 0.5, 0.2709], ["H", 0.0, 0.8333, 0.2709], ["H", 1.0, 0.3333, 0.2709], ["O", 0.854, 0.8626, 0.8419], ["Hf", 0.3631, 0.3358, 0.9351], ["O", 0.746, 0.4066, 0.8396], ["O", 0.1797, 0.052, 0.8459], ["Hf", 0.5271, 0.6847, 0.9318], ["O", 0.8094, 0.6088, 0.9595], ["O", 0.2072, 0.357, 0.9579], ["Hf", 0.9059, 0.7686, 0.7544], ["O", 0.7705, 0.5907, 0.7344], ["O", 0.9631, 0.4739, 0.6729], ["O", 0.6436, 0.1257, 0.7914], ["O", 0.504, 0.2673, 0.7912], ["Hf", 0.8794, 0.5423, 0.8124], ["O", 0.1838, 0.8649, 0.9579], ["Zr", 0.4553, 0.4625, 0.8664], ["O", 0.1829, 0.1714, 0.7281], ["O", 0.4699, 0.5006, 0.7288], ["Hf", 0.6043, 0.2176, 0.8242], ["O", 0.7652, 0.3229, 0.91], ["O", 0.6725, 0.8452, 0.7239], ["O", 0.4643, 0.6168, 0.8403], ["O", 0.0421, 0.4472, 0.8871], ["Hf", 0.9982, 0.1119, 0.76], ["Zr", 0.3341, 0.8464, 0.9289], ["O", 0.6836, 0.8439, 0.9566], ["O", 0.8988, 0.6132, 0.8979], ["O", 0.7033, 0.1555, 0.8557], ["Hf", 0.3866, 0.7332, 0.8186], ["O", 0.3305, 0.1753, 0.6786], ["O", 0.2313, 0.0278, 0.7921], ["O", 0.3684, 0.6787, 0.6723], ["Hf", 0.8625, 0.0298, 0.9332], ["O", 0.67, 0.5993, 0.8536], ["O", 0.4446, 0.0328, 0.8455], ["O", 0.7852, 0.0285, 0.7689], ["O", 0.1657, 0.8749, 0.6717], ["Zr", 0.3453, 0.5417, 0.7577], ["O", 0.4227, 0.4316, 0.7835], ["O", 0.7772, 0.4074, 0.7791], ["O", 0.3341, 0.024, 0.7284], ["O", 0.8607, 0.1678, 0.6715], ["Hf", 0.6427, 0.1537, 0.936], ["O", 0.7895, 0.1335, 0.9611], ["O", 0.9448, 0.9219, 0.9082], ["O", 0.9427, 0.9286, 0.7845], ["O", 0.8777, 0.3841, 0.725], ["O", 0.4738, 0.4956, 0.6732], ["Hf", 0.0412, 0.9018, 0.8196], ["Hf", 0.1351, 0.4584, 0.9285], ["O", 0.1665, 0.3335, 0.6719], ["Hf", 0.3097, 0.3382, 0.7009], ["O", 0.1898, 0.6599, 0.9131], ["Hf", 0.5605, 0.9677, 0.8709], ["Hf", 0.2482, 0.9016, 0.7642], ["O", 0.5302, 0.3873, 0.9073], ["O", 0.5, 0.513, 0.9594], ["O", 0.0205, 0.4724, 0.9589], ["O", 0.9916, 0.2268, 0.9173], ["Hf", 0.5105, 0.1368, 0.7021], ["O", 0.005, 0.0205, 0.9616], ["Hf", 0.5858, 0.9044, 0.7569], ["Hf", 0.1437, 0.9853, 0.702], ["O", 0.1957, 0.4228, 0.7265], ["Hf", 0.323, 0.2445, 0.8092], ["O", 0.7261, 0.0515, 0.9044], ["Hf", 0.7876, 0.2308, 0.7594], ["Hf", 0.7856, 0.4724, 0.6983], ["O", 0.3858, 0.8556, 0.7824], ["Hf", 0.6647, 0.7294, 0.8213], ["Zr", 0.8303, 0.9883, 0.6949], ["O", 0.2042, 0.9024, 0.8996], ["O", 0.6512, 0.3085, 0.6727], ["O", 0.6181, 0.0802, 0.7313], ["O", 0.675, 0.8309, 0.6691], ["O", 0.0868, 0.8183, 0.7335], ["O", 0.9859, 0.7271, 0.8469], ["O", 0.5441, 0.734, 0.7857], ["O", 0.589, 0.8696, 0.837], ["O", 0.1413, 0.217, 0.7928], ["Hf", 0.0896, 0.6391, 0.8721], ["O", 0.9712, 0.2901, 0.7802], ["O", 0.3041, 0.1571, 0.9601], ["Zr", 0.8799, 0.2509, 0.8812], ["O", 0.4844, 0.811, 0.9056], ["O", 0.4736, 0.0502, 0.9052], ["O", 0.0388, 0.7512, 0.7883], ["O", 0.2759, 0.3582, 0.8403], ["Zr", 0.0086, 0.3462, 0.6978], ["Hf", 0.6014, 0.4411, 0.7625], ["O", 0.0294, 0.5123, 0.8311], ["O", 0.6416, 0.3116, 0.9592], ["O", 0.9981, 0.0002, 0.6725], ["O", 0.2526, 0.5529, 0.797], ["O", 0.5019, 0.0118, 0.6714], ["O", 0.4847, 0.988, 0.9606], ["O", 0.2531, 0.166, 0.9058], ["O", 0.977, 0.2236, 0.8474], ["O", 0.6758, 0.6671, 0.909], ["O", 0.3557, 0.4895, 0.9067], ["Hf", 0.1376, 0.993, 0.9326], ["O", 0.9172, 0.1692, 0.7247], ["Zr", 0.0964, 0.3569, 0.8176], ["Hf", 0.8411, 0.7449, 0.88], ["Hf", 0.7314, 0.484, 0.9253], ["O", 0.5922, 0.3279, 0.7268], ["O", 0.7491, 0.6353, 0.7921], ["O", 0.3552, 0.6798, 0.9569], ["O", 0.9441, 0.9377, 0.7273], ["Hf", 0.5145, 0.6824, 0.6961], ["O", 0.2806, 0.7467, 0.8531], ["Hf", 0.3311, 0.0841, 0.8739], ["O", 0.4489, 0.2742, 0.8497], ["O", 0.8144, 0.6276, 0.6725], ["O", 0.4176, 0.7184, 0.734]]}, "structure_after_r2scan": {"lattice_angstrom": [[9.567, 5.524, 0.0], [-9.567, 5.524, 0.0], [0.0, 0.0, 44.48]], "sites_fractional": [["Ga", 0.9966, 0.5007, 0.6308], ["Ga", 0.1666, 0.8365, 0.6319], ["Ga", 0.0004, 0.9978, 0.6299], ["Ga", 0.1676, 0.3337, 0.6291], ["Ga", 0.3358, 0.6683, 0.6315], ["Ga", 0.3336, 0.1653, 0.6334], ["Ga", 0.4973, 0.4992, 0.6309], ["Ga", 0.6662, 0.8326, 0.6272], ["Ga", 0.5003, 0.9993, 0.6308], ["Ga", 0.6653, 0.3294, 0.6307], ["Ga", 0.8304, 0.6627, 0.6317], ["Ga", 0.8355, 0.168, 0.6297], ["N", 0.1667, 0.6681, 0.6181], ["N", 0.3342, 0.0026, 0.6167], ["N", 0.1688, 0.1658, 0.617], ["N", 0.3324, 0.5005, 0.6157], ["N", 0.4996, 0.8344, 0.6154], ["N", 0.498, 0.3314, 0.6176], ["N", 0.6648, 0.6632, 0.616], ["N", 0.8356, 0.0011, 0.6155], ["N", 0.6685, 0.1658, 0.6161], ["N", 0.8302, 0.4966, 0.6159], ["N", 0.9964, 0.8297, 0.6164], ["N", 0.0018, 0.336, 0.6161], ["Ga", 0.1669, 0.6672, 0.5734], ["Ga", 0.3334, 0.0008, 0.573], ["Ga", 0.1677, 0.1665, 0.5728], ["Ga", 0.3336, 0.5007, 0.5723], ["Ga", 0.4993, 0.8337, 0.5721], ["Ga", 0.4993, 0.3327, 0.5732], ["Ga", 0.6667, 0.6654, 0.5724], ["Ga", 0.8341, 0.0006, 0.572], ["Ga", 0.6668, 0.1665, 0.5725], ["Ga", 0.8328, 0.4996, 0.5725], ["Ga", 0.9993, 0.8322, 0.5728], ["Ga", 0.0003, 0.3341, 0.5723], ["N", 0.0, 0.5, 0.558], ["N", 0.1667, 0.8333, 0.558], ["N", 0.0, 0.0, 0.558], ["N", 0.1667, 0.3333, 0.558], ["N", 0.3333, 0.6667, 0.558], ["N", 0.3333, 0.1667, 0.558], ["N", 0.5, 0.5, 0.558], ["N", 0.6667, 0.8333, 0.558], ["N", 0.5, 0.0, 0.558], ["N", 0.6667, 0.3333, 0.558], ["N", 0.8333, 0.6667, 0.558], ["N", 0.8333, 0.1667, 0.558], ["Ga", 0.0, 0.5, 0.514], ["Ga", 0.1667, 0.8333, 0.514], ["Ga", 0.0, 0.0, 0.514], ["Ga", 0.1667, 0.3333, 0.514], ["Ga", 0.3333, 0.6667, 0.514], ["Ga", 0.3333, 0.1667, 0.514], ["Ga", 0.5, 0.5, 0.514], ["Ga", 0.6667, 0.8333, 0.514], ["Ga", 0.5, 0.0, 0.514], ["Ga", 0.6667, 0.3333, 0.514], ["Ga", 0.8333, 0.6667, 0.514], ["Ga", 0.8333, 0.1667, 0.514], ["N", 0.1667, 0.6667, 0.4996], ["N", 0.3333, 1.0, 0.4996], ["N", 0.1667, 0.1667, 0.4996], ["N", 0.3333, 0.5, 0.4996], ["N", 0.5, 0.8333, 0.4996], ["N", 0.5, 0.3333, 0.4996], ["N", 0.6667, 0.6667, 0.4996], ["N", 0.8333, 1.0, 0.4996], ["N", 0.6667, 0.1667, 0.4996], ["N", 0.8333, 0.5, 0.4996], ["N", 0.0, 0.8333, 0.4996], ["N", 1.0, 0.3333, 0.4996], ["Ga", 0.1667, 0.6667, 0.4556], ["Ga", 0.3333, 1.0, 0.4556], ["Ga", 0.1667, 0.1667, 0.4556], ["Ga", 0.3333, 0.5, 0.4556], ["Ga", 0.5, 0.8333, 0.4556], ["Ga", 0.5, 0.3333, 0.4556], ["Ga", 0.6667, 0.6667, 0.4556], ["Ga", 0.8333, 1.0, 0.4556], ["Ga", 0.6667, 0.1667, 0.4556], ["Ga", 0.8333, 0.5, 0.4556], ["Ga", 0.0, 0.8333, 0.4556], ["Ga", 1.0, 0.3333, 0.4556], ["N", 0.0, 0.5, 0.4412], ["N", 0.1667, 0.8333, 0.4412], ["N", 0.0, 0.0, 0.4412], ["N", 0.1667, 0.3333, 0.4412], ["N", 0.3333, 0.6667, 0.4412], ["N", 0.3333, 0.1667, 0.4412], ["N", 0.5, 0.5, 0.4412], ["N", 0.6667, 0.8333, 0.4412], ["N", 0.5, 0.0, 0.4412], ["N", 0.6667, 0.3333, 0.4412], ["N", 0.8333, 0.6667, 0.4412], ["N", 0.8333, 0.1667, 0.4412], ["Ga", 0.0, 0.5, 0.3972], ["Ga", 0.1667, 0.8333, 0.3972], ["Ga", 0.0, 0.0, 0.3972], ["Ga", 0.1667, 0.3333, 0.3972], ["Ga", 0.3333, 0.6667, 0.3972], ["Ga", 0.3333, 0.1667, 0.3972], ["Ga", 0.5, 0.5, 0.3972], ["Ga", 0.6667, 0.8333, 0.3972], ["Ga", 0.5, 0.0, 0.3972], ["Ga", 0.6667, 0.3333, 0.3972], ["Ga", 0.8333, 0.6667, 0.3972], ["Ga", 0.8333, 0.1667, 0.3972], ["N", 0.1667, 0.6667, 0.3828], ["N", 0.3333, 1.0, 0.3828], ["N", 0.1667, 0.1667, 0.3828], ["N", 0.3333, 0.5, 0.3828], ["N", 0.5, 0.8333, 0.3828], ["N", 0.5, 0.3333, 0.3828], ["N", 0.6667, 0.6667, 0.3828], ["N", 0.8333, 1.0, 0.3828], ["N", 0.6667, 0.1667, 0.3828], ["N", 0.8333, 0.5, 0.3828], ["N", 0.0, 0.8333, 0.3828], ["N", 1.0, 0.3333, 0.3828], ["H", 0.3333, 1.0, 0.3599], ["H", 0.1667, 0.1667, 0.3599], ["H", 0.3333, 0.5, 0.3599], ["H", 0.5, 0.8333, 0.3599], ["H", 0.6667, 0.6667, 0.3599], ["H", 0.6667, 0.1667, 0.3599], ["H", 0.8333, 0.5, 0.3599], ["H", 0.0, 0.8333, 0.3599], ["H", 1.0, 0.3333, 0.3599], ["Ga", 0.0006, 0.4981, 0.9989], ["Ga", 0.1673, 0.8382, 0.9992], ["Ga", 0.9988, 0.0001, 0.0023], ["Ga", 0.1703, 0.3353, 0.9984], ["Ga", 0.3343, 0.668, 0.9987], ["Ga", 0.3327, 0.1677, 0.0016], ["Ga", 0.5033, 0.5082, 0.0015], ["Ga", 0.6686, 0.8357, 0.001], ["Ga", 0.498, 0.998, 0.002], ["Ga", 0.6663, 0.3329, 0.001], ["Ga", 0.8316, 0.6609, 0.9979], ["Ga", 0.8323, 0.1634, 0.0005], ["N", 0.1676, 0.6698, 0.0128], ["N", 0.3331, 0.002, 0.0152], ["N", 0.1662, 0.169, 0.0149], ["N", 0.3329, 0.5027, 0.0145], ["N", 0.4993, 0.8314, 0.0147], ["N", 0.5006, 0.3373, 0.0142], ["N", 0.6716, 0.6702, 0.0147], ["N", 0.8331, 0.9997, 0.0157], ["N", 0.6661, 0.1658, 0.0149], ["N", 0.8353, 0.4973, 0.0144], ["N", 0.9977, 0.83, 0.0136], ["N", 0.0017, 0.331, 0.0134], ["Ga", 0.167, 0.6672, 0.0575], ["Ga", 0.3329, 1.0, 0.0588], ["Ga", 0.1666, 0.1679, 0.0585], ["Ga", 0.3328, 0.5004, 0.0582], ["Ga", 0.4996, 0.8323, 0.0585], ["Ga", 0.5002, 0.334, 0.0584], ["Ga", 0.6681, 0.6674, 0.0584], ["Ga", 0.833, 0.0, 0.059], ["Ga", 0.6668, 0.1667, 0.0586], ["Ga", 0.8341, 0.5, 0.0581], ["Ga", 0.9993, 0.8319, 0.0579], ["Ga", 0.0006, 0.333, 0.0577], ["N", 0.0, 0.5, 0.0728], ["N", 0.1667, 0.8333, 0.0728], ["N", 0.0, 0.0, 0.0728], ["N", 0.1667, 0.3333, 0.0728], ["N", 0.3333, 0.6667, 0.0728], ["N", 0.3333, 0.1667, 0.0728], ["N", 0.5, 0.5, 0.0728], ["N", 0.6667, 0.8333, 0.0728], ["N", 0.5, 0.0, 0.0728], ["N", 0.6667, 0.3333, 0.0728], ["N", 0.8333, 0.6667, 0.0728], ["N", 0.8333, 0.1667, 0.0728], ["Ga", 0.0, 0.5, 0.1168], ["Ga", 0.1667, 0.8333, 0.1168], ["Ga", 0.0, 0.0, 0.1168], ["Ga", 0.1667, 0.3333, 0.1168], ["Ga", 0.3333, 0.6667, 0.1168], ["Ga", 0.3333, 0.1667, 0.1168], ["Ga", 0.5, 0.5, 0.1168], ["Ga", 0.6667, 0.8333, 0.1168], ["Ga", 0.5, 0.0, 0.1168], ["Ga", 0.6667, 0.3333, 0.1168], ["Ga", 0.8333, 0.6667, 0.1168], ["Ga", 0.8333, 0.1667, 0.1168], ["N", 0.1667, 0.6667, 0.1312], ["N", 0.3333, 1.0, 0.1312], ["N", 0.1667, 0.1667, 0.1312], ["N", 0.3333, 0.5, 0.1312], ["N", 0.5, 0.8333, 0.1312], ["N", 0.5, 0.3333, 0.1312], ["N", 0.6667, 0.6667, 0.1312], ["N", 0.8333, 1.0, 0.1312], ["N", 0.6667, 0.1667, 0.1312], ["N", 0.8333, 0.5, 0.1312], ["N", 0.0, 0.8333, 0.1312], ["N", 1.0, 0.3333, 0.1312], ["Ga", 0.1667, 0.6667, 0.1752], ["Ga", 0.3333, 1.0, 0.1752], ["Ga", 0.1667, 0.1667, 0.1752], ["Ga", 0.3333, 0.5, 0.1752], ["Ga", 0.5, 0.8333, 0.1752], ["Ga", 0.5, 0.3333, 0.1752], ["Ga", 0.6667, 0.6667, 0.1752], ["Ga", 0.8333, 1.0, 0.1752], ["Ga", 0.6667, 0.1667, 0.1752], ["Ga", 0.8333, 0.5, 0.1752], ["Ga", 0.0, 0.8333, 0.1752], ["Ga", 1.0, 0.3333, 0.1752], ["N", 0.0, 0.5, 0.1896], ["N", 0.1667, 0.8333, 0.1896], ["N", 0.0, 0.0, 0.1896], ["N", 0.1667, 0.3333, 0.1896], ["N", 0.3333, 0.6667, 0.1896], ["N", 0.3333, 0.1667, 0.1896], ["N", 0.5, 0.5, 0.1896], ["N", 0.6667, 0.8333, 0.1896], ["N", 0.5, 0.0, 0.1896], ["N", 0.6667, 0.3333, 0.1896], ["N", 0.8333, 0.6667, 0.1896], ["N", 0.8333, 0.1667, 0.1896], ["Ga", 0.0, 0.5, 0.2336], ["Ga", 0.1667, 0.8333, 0.2336], ["Ga", 0.0, 0.0, 0.2336], ["Ga", 0.1667, 0.3333, 0.2336], ["Ga", 0.3333, 0.6667, 0.2336], ["Ga", 0.3333, 0.1667, 0.2336], ["Ga", 0.5, 0.5, 0.2336], ["Ga", 0.6667, 0.8333, 0.2336], ["Ga", 0.5, 0.0, 0.2336], ["Ga", 0.6667, 0.3333, 0.2336], ["Ga", 0.8333, 0.6667, 0.2336], ["Ga", 0.8333, 0.1667, 0.2336], ["N", 0.1667, 0.6667, 0.248], ["N", 0.3333, 1.0, 0.248], ["N", 0.1667, 0.1667, 0.248], ["N", 0.3333, 0.5, 0.248], ["N", 0.5, 0.8333, 0.248], ["N", 0.5, 0.3333, 0.248], ["N", 0.6667, 0.6667, 0.248], ["N", 0.8333, 1.0, 0.248], ["N", 0.6667, 0.1667, 0.248], ["N", 0.8333, 0.5, 0.248], ["N", 0.0, 0.8333, 0.248], ["N", 1.0, 0.3333, 0.248], ["H", 0.3333, 1.0, 0.2709], ["H", 0.1667, 0.1667, 0.2709], ["H", 0.3333, 0.5, 0.2709], ["H", 0.5, 0.8333, 0.2709], ["H", 0.6667, 0.6667, 0.2709], ["H", 0.6667, 0.1667, 0.2709], ["H", 0.8333, 0.5, 0.2709], ["H", 0.0, 0.8333, 0.2709], ["H", 1.0, 0.3333, 0.2709], ["O", 0.8625, 0.866, 0.8414], ["Hf", 0.3776, 0.355, 0.9353], ["O", 0.7518, 0.4235, 0.8387], ["O", 0.1963, 0.062, 0.8445], ["Hf", 0.5281, 0.6974, 0.9306], ["O", 0.8095, 0.6143, 0.9583], ["O", 0.2099, 0.3664, 0.9565], ["Hf", 0.9094, 0.7744, 0.7544], ["O", 0.7757, 0.5959, 0.7344], ["O", 0.9658, 0.4762, 0.6723], ["O", 0.6581, 0.1392, 0.7926], ["O", 0.5139, 0.2728, 0.792], ["Hf", 0.8883, 0.5502, 0.8111], ["O", 0.1882, 0.8802, 0.9579], ["Zr", 0.4558, 0.4689, 0.8656], ["O", 0.1836, 0.1729, 0.7273], ["O", 0.4734, 0.5058, 0.7276], ["Hf", 0.6185, 0.2284, 0.8256], ["O", 0.7837, 0.3162, 0.9109], ["O", 0.6749, 0.8471, 0.7233], ["O", 0.4645, 0.6182, 0.8384], ["O", 0.0587, 0.4438, 0.8901], ["Hf", 0.0051, 0.1172, 0.7596], ["Zr", 0.3363, 0.8646, 0.928], ["O", 0.6701, 0.8392, 0.9593], ["O", 0.8982, 0.6098, 0.8966], ["O", 0.717, 0.1649, 0.8569], ["Hf", 0.3886, 0.7381, 0.8179], ["O", 0.3308, 0.1777, 0.6779], ["O", 0.2384, 0.0333, 0.7906], ["O", 0.3708, 0.6796, 0.6716], ["Hf", 0.8449, 0.9847, 0.9298], ["O", 0.6693, 0.6102, 0.8563], ["O", 0.4547, 0.0421, 0.8454], ["O", 0.7887, 0.0306, 0.768], ["O", 0.1647, 0.8755, 0.6712], ["Zr", 0.3509, 0.5452, 0.7573], ["O", 0.4286, 0.4336, 0.7825], ["O", 0.7889, 0.4171, 0.7779], ["O", 0.3354, 0.0253, 0.7274], ["O", 0.8623, 0.1698, 0.6711], ["Hf", 0.6558, 0.1477, 0.9365], ["O", 0.7997, 0.1243, 0.9599], ["O", 0.9704, 0.9196, 0.9066], ["O", 0.9521, 0.9362, 0.7845], ["O", 0.8801, 0.3853, 0.7244], ["O", 0.4742, 0.4969, 0.6723], ["Hf", 0.0505, 0.9085, 0.8195], ["Hf", 0.159, 0.4974, 0.931], ["O", 0.1682, 0.3353, 0.6713], ["Hf", 0.3123, 0.3416, 0.7004], ["O", 0.1884, 0.6782, 0.9114], ["Hf", 0.5693, 0.9767, 0.8709], ["Hf", 0.2517, 0.904, 0.7634], ["O", 0.5623, 0.4267, 0.9097], ["O", 0.5032, 0.5308, 0.96], ["O", 0.0178, 0.4839, 0.9581], ["O", 0.9865, 0.173, 0.9133], ["Hf", 0.5145, 0.1402, 0.7024], ["O", 0.996, 0.0039, 0.9609], ["Hf", 0.5898, 0.9059, 0.7563], ["Hf", 0.1446, 0.9863, 0.7017], ["O", 0.2003, 0.4264, 0.726], ["Hf", 0.3305, 0.2471, 0.8088], ["O", 0.7228, 0.0434, 0.9046], ["Hf", 0.7932, 0.2343, 0.7593], ["Hf", 0.7883, 0.4757, 0.6983], ["O", 0.3923, 0.8614, 0.7817], ["Hf", 0.6679, 0.7362, 0.8218], ["Zr", 0.8327, 0.9913, 0.6948], ["O", 0.2217, 0.9285, 0.9007], ["O", 0.6533, 0.3119, 0.6727], ["O", 0.6216, 0.0834, 0.7314], ["O", 0.6778, 0.8336, 0.6686], ["O", 0.0882, 0.8208, 0.7331], ["O", 0.9953, 0.7324, 0.8466], ["O", 0.5491, 0.7375, 0.7853], ["O", 0.5919, 0.8732, 0.837], ["O", 0.152, 0.2234, 0.7917], ["Hf", 0.0856, 0.6291, 0.8708], ["O", 0.9792, 0.2921, 0.7788], ["O", 0.3141, 0.1767, 0.9603], ["Zr", 0.8988, 0.2399, 0.8833], ["O", 0.4739, 0.8171, 0.9054], ["O", 0.4868, 0.0644, 0.9049], ["O", 0.0453, 0.7571, 0.788], ["O", 0.2804, 0.3623, 0.8392], ["Zr", 0.0124, 0.3497, 0.6976], ["Hf", 0.6087, 0.4448, 0.763], ["O", 0.0284, 0.5062, 0.8312], ["O", 0.6543, 0.3092, 0.9594], ["O", 0.9987, 0.0021, 0.672], ["O", 0.2549, 0.5592, 0.7959], ["O", 0.503, 0.0163, 0.6712], ["O", 0.4882, 0.99, 0.9605], ["O", 0.2782, 0.1933, 0.9048], ["O", 0.9832, 0.2249, 0.8458], ["O", 0.7024, 0.7693, 0.9056], ["O", 0.3698, 0.5062, 0.9062], ["Hf", 0.1495, 0.0153, 0.9323], ["O", 0.9226, 0.1723, 0.724], ["Zr", 0.1029, 0.3595, 0.8166], ["Hf", 0.8493, 0.7511, 0.8794], ["Hf", 0.7521, 0.4736, 0.9265], ["O", 0.596, 0.3318, 0.7269], ["O", 0.7541, 0.6411, 0.7925], ["O", 0.3395, 0.6748, 0.9556], ["O", 0.9452, 0.9392, 0.7268], ["Hf", 0.5169, 0.6847, 0.6956], ["O", 0.273, 0.7429, 0.851], ["Hf", 0.3456, 0.0993, 0.8738], ["O", 0.4617, 0.2879, 0.8501], ["O", 0.8136, 0.627, 0.6718], ["O", 0.4202, 0.721, 0.7333]]}, "definitions": "The barrier for holes is the channel's valence edge less the insulator's, and that for electrons is the insulator's conduction edge less the channel's. By our own rule, the glass's valence edge passes over one filled level for every 20 anions, which in oxides usually puts it 0.2 to 0.7 eV under the highest, and with nitrogen can put it further. Its conduction edge passes over up to as many empty levels that are spread over fewer than ten atoms.", "notes_on_the_results": {"known_limit": "Against 12 measured cases on GaN and SiC, ten of this method's conduction edges were within about 0.8 eV, as often high as low. MgO's was about 3 eV too low, and that of an oxide of Al and Ti 1.5 eV too high. So a change in the barrier for electrons between insulators was no better than predicting none. "}, "run_times": ["r²SCAN and HSE06 on the channel's crystal (4 atoms): 11 s on 16 vCPUs (Intel Xeon).", "melt, quench and vibrations of the glass with PET-MAD, 6 runs (105 atoms): 1,433 to 2,146 s each on 4 vCPUs (AMD EPYC).", "r²SCAN relaxation of the glass in the DFT code, 6 runs (105 atoms): 159 to 619 s each on 16 vCPUs (AMD EPYC, Intel Xeon).", "levels of the glass in the DFT code, once with HSE06 and twice with dielectric-dependent PBE0, 6 runs (105 atoms): 418 to 557 s each on 16 vCPUs (AMD EPYC).", "melt and quench of the insulator on the channel with PET-MAD, 10 runs (282 atoms): 700 to 2,130 s each on 16 vCPUs (AMD EPYC, Intel Xeon).", "r²SCAN relaxation of the stack in the DFT code, 10 runs (372 atoms): 416 to 819 s each on 16 vCPUs (AMD EPYC, Intel Xeon)."]}